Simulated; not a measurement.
{"formula": "FePdPtZn", "space_group": "I-4m2", "property": "orbital make-up of the electronic states", "method": {"name": "r²SCAN, with Löwdin's projections of the states", "program": "our DFT code", "known_error": "In our tests on 61 crystals, our DFT code and VASP agreed within 0.05 eV on a centre and 1 point on a share nine times in ten, but another choice of orbitals often changes a share by 10 to 60% of itself, and typically moves a centre by 0.1 eV, or by 0.3 for an early metal's d and 0.7 for a metal's p."}, "notes": ["Our DFT code projects the states on free atoms' orbitals, made orthogonal by Löwdin's method, and our own script averages over energy, so counts and shares are approximate.", "A shell's centre is the mean energy of the middle 80% of its filled states, over all its element's atoms, and its marks are the means around their 10% and 90% points. Its count includes its share of the bonds, so a formally empty shell has one too.", "In our tests against measurement (in arXiv:1505.05245 and arXiv:2007.11150), r²SCAN put the d states of Zn and Cd 1.6 to 3.2 eV too high.", "Energies are from the Fermi level, and states are counted down to −12 eV, or −17 for Zn 3d. A shell may have gaps between its marks, so its centre is a mean and needn't be a level. Weight in a distant band can pull a mark far out, and the centre too.", "Densities of states are of both spins, and are converged to about 5%, except beside narrow peaks and in dips. Those at the Fermi level are averaged over about 0.1 eV, so beside a steep edge they take in its tail.", "The rest of the states lies in shells that aren't named, such as most elements' outer s, or in no orbital, as between the atoms. Most metals' empty p shells aren't projected on, so their neighbours' counts and shares take in part of that weight.", "These states are calculated without spin–orbit coupling, which would split Pt 5d.", "The remaining notes are on the crystal's structure and ground state.", "r²SCAN puts the magnetic metals Cr, Fe and Co too low in energy beside many of their compounds, so one that has been made can seem unstable, most of all where that element is among its competing phases.", "r²SCAN can give a metal moments that are too large, or that the real one lacks, and can choose the wrong order."], "structure": {"cell": {"a": 3.991, "c": 7.031}, "sites": [["Fe", "2a", 0, 0, 0], ["Pd", "2c", 0, 0.5, 0.25], ["Pt", "2d", 0, 0.5, 0.75], ["Zn", "2b", 0, 0, 0.5]], "relaxed_in": "r²SCAN", "starting_structure": "a calculated one from the Alexandria database"}, "values": {"filled_shells": {"Fe 3d": {"electrons_per_atom": 6.5, "centre_eV": -4.0, "lower_mark_eV": -5.8, "upper_mark_eV": -1.3}, "Pd 4d": {"electrons_per_atom": 9.4, "centre_eV": -3.68, "lower_mark_eV": -5.9, "upper_mark_eV": -2.0}, "Pt 5d": {"electrons_per_atom": 9.2, "centre_eV": -3.85, "lower_mark_eV": -6.1, "upper_mark_eV": -2.0}, "Zn 3d": {"electrons_per_atom": 10.0, "centre_eV": -7.63, "lower_mark_eV": -7.9, "upper_mark_eV": -6.5}}, "states_at_the_fermi_level_per_eV_per_atom": 0.33, "mean_states_per_eV_per_atom_in_ranges_from_the_fermi_level": {"−1.5 to 0 eV": 0.35, "−0.3 to 0 eV": 0.25, "0 to 0.3 eV": 0.78, "0 to 1.5 eV": 0.79}, "shares_at_the_fermi_level_percent": {"Fe 3d": 44, "Pd 4d": 16, "Pt 5d": 14, "the rest": 25}, "states_at_the_fermi_level_per_eV_per_atom_of_its_element": {"Fe 3d": 0.57, "Pd 4d": 0.21, "Pt 5d": 0.18, "Zn 3d": 0.006}}, "ground_state": {"method": "r²SCAN", "program": "our DFT code", "energy_above_hull_meV_per_atom": 44, "magnetic_order": "ferromagnetic"}, "notes_on_the_results": {"notes": ["Within 1.5 eV of the Fermi level the density of states, per eV and atom and averaged over about 0.1 eV, is highest (1.34) at +0.90 eV. It stays above half of that from +0.63 to +1.13 eV. Within 1.5 eV of the Fermi level it is lowest (0.24) at −0.15 eV.", "The remaining notes are on the crystal's structure and ground state.", "The crystal's relaxation began in space group F-43m with 4 atoms in the primitive cell, and didn't keep that symmetry."]}, "run_times": {"this_property": ["Our DFT code, r²SCAN single point with density of states (16 atoms, 7×7×7 k-mesh, 13×13×13 k-mesh for the density of states, spin-polarised): 2.3 min on 16 vCPUs (AMD EPYC)."]}}